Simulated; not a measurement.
{"fragment": "CHC(O)CCHCHC", "formula": "C6H3O", "face": "Rh(211)", "about": "Part of a network of reactions for the thermal atomic layer deposition of Rh on itself. The slab was cut from the crystal at rev-vdW-DF2's lattice (a = 3.811 Å), and is 8.4 Å thick, with its lowest 50% of atoms held. It has (111) terraces three atoms wide, between (100) steps. In rev-vdW-DF2's tests of this slab with Cl, CO and an adatom, a finer k-mesh than the energies' moved an energy of adsorption by up to 0.02 eV (1.3%), a wider cell (where the site was the same) by 0.006 eV (0.4%), and more held layers by 0.03 eV (1.7%), where the percentages are of those energies' mean size. The clean slab has no moment in rev-vdW-DF2, but r²SCAN+rVV10 has a magnetic state that is 2 meV an atom lower, which isn't used.", "method": "Plane-wave PAW DFT. rev-vdW-DF2 made the structures and vibrations, from starts that learned potentials proposed, and r²SCAN+rVV10, optB88-vdW and RPBE are single points on those structures. optB88-vdW is close kin to rev-vdW-DF2, so their agreement shows little, and RPBE has no dispersion, so it binds large fragments too weakly. A star marks what is adsorbed. Each fragment is alone in its cell on a clean face, where a film that grows is crowded and rough. Energies are electronic, with no zero-point energy unless they say so. The slab is Rh72, with its lowest 36 atoms held, in a cell of 1.07 nm² by 25 Å, with a dipole correction. Its k-mesh is 2×2 shifted for structures and 3×3 for energies, which are extrapolated from a Gaussian smearing of 0.2 eV. Each energy had a search for lower electronic states. rev-vdW-DF2's also tested for a magnet, and the other methods have spin only where it found one. Free molecules and solids were relaxed in rev-vdW-DF2 too, in cells and meshes of their own, and each method has one cutoff for them and the slab. Atoms count as bonded within 1.22 times the sum of their covalent radii plus 0.1 Å, and hollows of different stacking aren't told apart. Wavenumbers are with the slab held still, so by the reduced mass the stretch of a bond to one of its atoms is too low, by up to about half where that atom is much the lighter.", "search": "The learned potential PET-MAD relaxed 112 starts, which were made by docking it at random sites. It then tried 96 changes to the lowest. Another learned potential relaxed 144 more starts. DFT relaxed 5 of the proposed structures.", "known_errors": ["Against 9 binding energies of H, O and small molecules on Ru, Rh and Ir, derived from measurements, the mean absolute error was 0.33 eV (29% of the mean size) in rev-vdW-DF2, 0.49 (43%) in r²SCAN+rVV10, 0.33 (29%) in optB88-vdW and 0.29 (25%) in RPBE. In rev-vdW-DF2, all of them were too strong. RPBE's error is mostly that of NH₃ and two alkanes, which it binds too weakly or not at all. In rev-vdW-DF2, 7 differences between them of over 0.2 eV (0.61 on average) were 25% off, and 100% had the right sign. So rev-vdW-DF2 missed our pass mark (0.2 eV and 25%, with differences under 50% off and 85% right in sign). Trends between faces are barely tested. No measured case had a halogen, a precursor or a large ligand, or was on Mo or a compound.", "A random 75 early fragments were searched again, about three times as hard and from another seed. In rev-vdW-DF2 that found a state over 0.1 eV lower (3% of a mean formation energy) in 6 of them, by at most 0.8 eV. The larger ones among them had had about 50 to 65 starts on PET-MAD, where later ones have 112."], "first_starts_that_became_something_else_on_PET-MAD": {"cyclo[C(CHCHC)C(O)CH]*": 4, "cyclo[C(CH)CCHCHCO]*": 3, "cyclo[C(O)CCHCHCCH]*": 3, "CCHCHC* + CHCO*": 2, "others": 6}, "formation_energy_eV": {"reaction": "6 CH4(g) + H2O(g) → CHC(O)CCHCHC* + 11.5 H2(g)", "rev-vdW-DF2": 5.98, "r²SCAN+rVV10": 6.53, "optB88-vdW": 6.14, "RPBE": 8.72, "range": "2.74 eV, 40% of their mean size (0.55 eV without RPBE)", "signs": "agree"}, "in_rev-vdW-DF2": {"bonded": "C to 3 Rh; C to 1 Rh (×2); C to 2 Rh (×2); O to 1 Rh", "bonds_to_the_slab_Å": {"C1–Rh(s)": [1.99, 2.0, 2.0], "C2–Rh(s)": [2.27], "C4–Rh(s)": [2.42], "C6–Rh(s)": [2.0, 2.06], "C8–Rh(s)": [2.03, 2.06], "O10–Rh(s)": [2.16]}, "own_bonds_Å": {"C1–C2": 1.45, "C2–C4": 1.44, "C4–C6": 1.45, "C6–C7": 1.47, "C7–C8": 1.47, "C7–O10": 1.3}, "bader_charge_e": -0.99, "bader_charges_e": {"C1": -0.32, "C2": -0.06, "C4": -0.06, "C6": -0.2, "C7": 0.74, "C8": -0.23, "O10": -1.04}, "work_function_eV": {"clean": 5.15, "with_it": 4.84}, "d_band_centre_of_the_bonded_atoms_when_clean_eV": -1.78, "largest_move_of_a_slab_atom_Å": 0.22, "wavenumbers_cm-1": "129 246 255 272 296 345 360 378 404 429 494 550 601 653 705 746 758 821 873 988 1077 1092 1138 1238 1281 1299 1352 2957 3016 3032", "poses_and_their_eV_above_it_on_the_structures_mesh": [["C to 3 Rh; C to 1 Rh (×2); C to 2 Rh (×2); O to 1 Rh", 0.0], ["C to 3 Rh; C to 1 Rh (×2); C to 2 Rh (×2); O to 1 Rh", 0.15], ["C to 3 Rh; C to 1 Rh; C to 2 Rh (×3)", 0.17], ["C to 3 Rh; C to 1 Rh (×3); C to 2 Rh (×2); O to 2 Rh", 0.48], ["C to 3 Rh (×2); C to 1 Rh (×2); C to 2 Rh (×2); O to 1 Rh", 0.52]], "structure_Å": "C1 0.00 0.00 0.21; C2 -0.77 -0.72 1.20; H3 -0.22 -1.26 1.98; C4 -2.14 -0.37 1.48; H5 -2.51 -0.61 2.48; C6 -2.94 0.55 0.70; C7 -3.45 1.89 1.00; C8 -4.85 2.22 0.74; H9 -5.24 3.03 1.39; O10 -2.64 2.82 1.40; Rh(s) -0.61 -0.80 -1.51; Rh(s) -0.22 1.80 -0.63; Rh(s) 1.82 0.04 -0.61; Rh(s) -1.92 -2.36 0.12; Rh(s) -2.67 0.95 -1.30; Rh(s) -4.19 -0.85 -0.01; Rh(s) -4.77 2.68 -1.27; Rh(s) -6.20 0.90 0.01; Rh(s) -2.29 3.55 -0.59"}, "run_times": ["a search for a fragment's poses with the learned potential PET-MAD (82 atoms): 640 s on 16 vCPUs (AMD EPYC).", "relaxations with a learned potential, and not DFT (82 atoms): 29 s on one shared H100.", "rev-vdW-DF2 relaxation of a slab, 6 runs (72 to 82 atoms): 34 to 103 s each on 16 vCPUs (AMD EPYC).", "rev-vdW-DF2 single point on a slab, with a search for lower electronic states, 3 runs (72 to 82 atoms): 25 to 434 s each on 16 vCPUs (AMD EPYC).", "r²SCAN+rVV10 single point on a slab, with a search for lower electronic states, 2 runs (72 to 82 atoms): 122 to 279 s each on 16 vCPUs (AMD EPYC).", "optB88-vdW single point on a slab, with a search for lower electronic states, 2 runs (72 to 82 atoms): 38 to 61 s each on 16 vCPUs (AMD EPYC).", "RPBE single point on a slab, with a search for lower electronic states, 2 runs (72 to 82 atoms): 29 to 54 s each on 16 vCPUs (AMD EPYC).", "rev-vdW-DF2 force constants of an adsorbate by finite differences in the DFT code, 2 runs (82 atoms): 661 to 668 s each on 16 vCPUs (AMD EPYC)."]}